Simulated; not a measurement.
{"material": "Ibam V₆Si₅(011) on I4₁/amd Sn(101)", "family": "joints between two conductors", "design": {"substrate": "Sn", "film": "V6Si5", "fit": 1}, "method": "One abrupt interface between two stoichiometric slabs in vacuum, at 0 K, with the film strained to the substrate. Indices are on the axes of each space group's standard setting. Each crystal was relaxed beforehand in r²SCAN+rVV10 in VASP. The learned potential PET-MAD ranked its faces and endings, and with D3 chose the arrangement, and but for magnetic metals and some other magnets set the film's thinning and inner displacements and each slab's far face, which DFT holds as they are. r²SCAN+rVV10 in our DFT code (PAW, 480 eV, dipole correction) relaxed up to 6 Å on each side of the interface, and the same atoms of each slab alone, for up to three pairs of endings. The values are those of the pair with the highest work of separation less the cost of its two cuts, which is the potential's less what the bare slabs gain in DFT.", "check_against_measurements": {"summary": "The works were compared with published values for 30 pairs. The 6 pairs of solid elements, whose values rest on estimated surface energies, were 0.27 J/m² off (root mean square), but the 24 of a metal on a carbide, nitride or boride, mostly measured as liquid drops and then raised by 28% (the median by which the solid metals' calculated surface energies exceed their liquids' measured surface tensions), were 1.3 J/m² too high on average, and their differences hardly beat predicting none (1.15 against 1.26 J/m²). The work functions of 41 faces, nearly all of elements, were 0.31 eV off, and 0.11 eV too low on average. Works between other compounds, and the distance, are unchecked. About a fifth of the library was added after this comparison: most of its magnets, ordered alloys and semimetals, every crystal of over 24 atoms, and those with Pr, Nd or a noble gas.", "properties": {"work of separation": {"bar": "missed, with an error in a change of 1.18 J/m², against a bar of 0.45 and 1.44 for predicting no change", "least_change_taken_as_resolved": "1.45 J/m²"}, "contact potential": {"bar": "missed, with an error in a change of 0.41 eV, against a bar of 0.30 and 0.82 for predicting no change", "least_change_taken_as_resolved": "0.45 eV"}}}, "warnings": ["Nothing tests how far the two crystals would react in time, or whether this interface could be grown. Other faces, endings or oxygen contents can give very different values."], "caution": "Some of these results are doubtful; see the notes after them.", "substrate": {"formula": "Sn", "space_group": "I4_1/amd", "lattice_lengths_A": [5.836, 5.836, 3.185], "face": "(101)", "cells_in_the_ending": 1, "outer_planes_before_relaxing": "Sn, Sn at 0.7 Å, Sn at 2.8 Å", "bare_work_function_eV": 4.19}, "film": {"formula": "V6Si5", "space_group": "Ibam", "lattice_lengths_A": [7.438, 15.801, 4.793], "face": "(011)", "cells_in_the_ending": 1, "outer_planes_before_relaxing": "V₂Si, V at 0.4 Å, Si₂ at 0.8 Å, Si at 1.0 Å", "on_the_relaxed_bare_face": "each element's outermost atom lies at a depth of 0.0 Å for Si and 0.0 Å for V", "note": "The lattice lengths are the unstrained crystal's, and the bare levels the strained film's.", "bare_work_function_eV": 3.99}, "fit": "2 cells of V₆Si₅(011) on 6 of Sn(101), with [11-1] along [1-1-1], in 116.4 Å² and 192 atoms; the film is strained by −1.9% and −3.4% in the plane and +1.8% along its normal", "values": {"work_of_separation_J_per_m2": 2.0, "shortest_distance_across_A": 2.6, "contact_potential_eV": -0.2}, "standard_errors": {"work_of_separation_J_per_m2": 0.04, "contact_potential_eV": 0.25, "shortest_distance_across_A": 0.06}, "definitions": {"work_of_separation_J_per_m2": "The energy to part the interface into two relaxed slabs, with the film still strained.", "shortest_distance_across_A": "The shortest distance between an atom of the substrate and one of the film.", "contact_potential_eV": "The film's work function less the substrate's, on the bare faces that join.", "standard_errors": "Rough allowances for tied endings, a field in a slab, charge in r²SCAN's bands or a semimetal's gap on the k-mesh. They aren't statistical, and leave out the method's own error."}, "search": ["the learned potential PET-MAD, with D3's dispersion, relaxed 48 placings of 3 pairs of endings, and has a work of separation of 2.18 J/m² for this one", "Sn ends, before relaxing and in one cell of its face, in Sn, Sn at 0.7 Å, Sn at 2.8 Å", "V₆Si₅ ends, before relaxing and in one cell of its face, in V₂Si, V at 0.4 Å, Si₂ at 0.8 Å, Si at 1.0 Å"], "other_endings": ["in the same DFT with V₆Si₅ ending in Si, V at 0.3 Å, V₂Si at 0.7 Å, V₂Si at 1.3 Å (the cut goes through a plane of Si₂, and leaves it partly filled, with Si), which ranks 0.03 J/m² behind: contact potential +0.30 eV and work of separation 2.08 J/m², with a bare work function of 4.48 eV for V₆Si₅ and V–Sn nearest across (its joined cell's furthest atom, of Sn, moved 1.64 Å; less sure, for a rearranged joined cell)", "in the same DFT with V₆Si₅ ending in Si₂, V at 0.5 Å, V₂Si at 0.9 Å, V₂Si at 1.4 Å (the cut goes through a plane of Si₃, and leaves it partly filled, with Si₂), which ranks 0.25 J/m² behind: contact potential +0.27 eV and work of separation 1.88 J/m², with a bare work function of 4.46 eV for V₆Si₅ and Si–Sn nearest across (its joined cell's furthest atom, of Sn, moved 1.14 Å)", "another pair of endings ties with the first, in this ranking or in the potential's alone, so its values could have come first"], "bonding": "shortest distance across 2.60 Å (Si–Sn, the film's atom first); contacts within 1.17 times their covalent radii and 0.7 Å of both atoms' shortest: Si–Sn 4.3 per nm² at 2.60–2.85 Å, V–Sn 23.2 per nm² at 2.70–3.38 Å", "structure": {"cell_A": [[-8.847, 0.0, 0.0], [2.703, -13.159, 0.0], [0.0, 0.0, 40.32]], "symbols": "Sn Sn Sn Sn Sn Sn Sn Sn Sn Sn Sn Sn Sn Sn Sn Sn Sn Sn Sn Sn Sn Sn Sn Sn Sn Sn Sn Sn Sn Sn Sn Sn Sn Sn Sn Sn Sn Sn Sn Sn Sn Sn Sn Sn Sn Sn Sn Sn Sn Sn Sn Sn Sn Sn Sn Sn Sn Sn Sn Sn V Si V V Si Si Si V V Si V V Si V V Si Si Si V V Si V V Si V V Si Si Si V V Si V V Si V V Si Si Si V V Si V V Si V V Si Si Si V V Si V V Si V V Si Si Si V V Si V V Si V V Si Si Si V V Si V V Si V V Si Si Si V V Si V V Si V V Si Si Si V V Si V V Si V V Si Si Si V V Si V V Si V V Si Si Si V V Si V V Si V V Si Si Si V V Si V", "substrate_atoms": 60, "positions_from_the_learned_potential_A": [[-1.04, -4.8, 6.85], [-3.85, -7.27, 7.45], [-2.15, -5.77, 9.52], [-4.93, -8.21, 10.18], [-3.28, -6.76, 12.31], [-1.06, -4.82, 13.01], [-4.64, -7.97, 15.38], [-2.4, -5.99, 15.45], [-5.67, -8.74, 18.27], [-3.44, -6.96, 19.0], [-0.46, -0.41, 6.85], [-3.28, -2.88, 7.45], [-1.58, -1.39, 9.52], [-4.36, -3.82, 10.18], [-2.7, -2.37, 12.31], [-0.49, -0.43, 13.01], [-3.89, -3.42, 15.1], [-1.74, -1.51, 15.69], [-4.96, -4.34, 17.89], [-2.42, -2.19, 18.53], [-6.03, -9.19, 6.85], [-0.0, -11.66, 7.45], [1.7, -10.16, 9.52], [-1.08, -12.6, 10.18], [0.57, -11.15, 12.31], [-6.06, -9.2, 13.01], [-0.62, -12.16, 15.14], [1.61, -10.24, 15.85], [-4.69, -0.44, 18.01], [0.08, -11.44, 18.23], [-5.46, -4.8, 6.85], [0.57, -7.27, 7.45], [-6.58, -5.77, 9.52], [-0.51, -8.21, 10.18], [1.15, -6.76, 12.31], [-5.49, -4.82, 13.01], [-0.02, -7.81, 15.18], [-6.69, -5.82, 15.69], [-1.07, -8.68, 17.99], [-7.25, -6.3, 18.72], [-4.89, -0.41, 6.85], [-7.7, -2.88, 7.45], [-6.0, -1.39, 9.52], [0.07, -3.82, 10.18], [-7.13, -2.37, 12.31], [-4.92, -0.43, 13.01], [0.52, -3.38, 15.23], [-6.06, -1.43, 15.58], [-1.09, -4.86, 17.92], [-7.39, -2.58, 18.2], [-1.61, -9.19, 6.85], [-4.43, -11.66, 7.45], [-2.73, -10.16, 9.52], [-5.5, -12.6, 10.18], [-3.85, -11.15, 12.31], [-1.64, -9.2, 13.01], [-5.04, -12.16, 15.14], [-2.74, -10.17, 15.93], [-0.28, -0.26, 19.02], [-4.3, -11.43, 18.19], [-4.18, -11.52, 33.4], [0.39, -10.8, 33.47], [-4.18, -2.08, 32.99], [-1.58, -12.0, 32.7], [-6.13, -0.57, 32.73], [-2.37, -0.47, 32.57], [-2.78, -9.8, 32.44], [-8.64, -0.65, 31.74], [-4.95, -9.27, 31.62], [-6.28, -11.3, 32.32], [-0.55, -9.34, 31.71], [-3.91, -11.81, 31.17], [1.73, -9.65, 30.78], [0.6, -11.78, 30.94], [-4.29, -0.6, 30.64], [-1.64, -11.2, 30.32], [-1.77, -0.8, 30.14], [-6.76, -0.93, 30.08], [-2.97, -9.12, 29.67], [-5.9, -12.9, 29.26], [-4.96, -10.61, 29.36], [-0.08, -9.58, 29.27], [-3.25, -12.12, 28.74], [1.67, -11.08, 28.64], [-6.18, -8.81, 28.63], [-0.33, -12.52, 28.33], [-5.0, -1.01, 28.0], [-1.17, -1.09, 27.86], [-1.69, -10.45, 27.71], [-7.47, -1.37, 27.37], [-3.84, -9.88, 27.0], [-4.91, -12.1, 27.02], [0.53, -9.83, 26.96], [-2.63, -12.38, 26.41], [-6.03, -10.12, 26.35], [1.74, -12.33, 26.38], [-3.11, -1.11, 26.01], [-0.4, -11.76, 25.67], [-0.56, -1.38, 25.52], [-5.59, -1.45, 25.38], [-1.76, -9.68, 25.06], [-7.46, -0.23, 24.72], [-3.78, -11.14, 24.74], [1.15, -10.08, 24.62], [-2.04, -12.63, 24.08], [-5.99, -11.59, 24.01], [-5.03, -9.32, 24.05], [0.88, -13.07, 23.74], [-3.8, -1.53, 23.29], [0.02, -1.6, 23.26], [-0.46, -11.02, 23.05], [-6.28, -1.9, 22.78], [-2.68, -10.42, 22.55], [-3.76, -12.61, 22.44], [1.75, -10.37, 22.27], [-1.51, -12.93, 21.62], [-4.81, -10.71, 21.56], [-5.96, -12.91, 21.76], [-1.95, -1.67, 21.45], [0.69, -12.32, 21.12], [-8.18, -2.05, 21.01], [-4.48, -2.02, 20.69], [-0.52, -10.17, 20.59], [-6.39, -0.58, 20.19], [-2.63, -11.33, 20.21], [-6.59, -10.74, 19.92], [-1.11, -4.94, 33.4], [-5.38, -4.22, 33.47], [1.6, -8.66, 32.99], [-7.35, -5.42, 32.7], [-0.35, -7.15, 32.73], [-5.44, -7.05, 32.57], [0.29, -3.22, 32.44], [-2.87, -7.23, 31.74], [-1.88, -2.69, 31.62], [-3.21, -4.72, 32.32], [-6.32, -2.76, 31.71], [-0.84, -5.23, 31.17], [-4.04, -3.07, 30.78], [-5.17, -5.2, 30.94], [-7.36, -7.17, 30.64], [-7.41, -4.62, 30.32], [-4.84, -7.38, 30.14], [-0.98, -7.51, 30.08], [0.1, -2.54, 29.67], [-2.83, -6.32, 29.26], [-1.89, -4.03, 29.36], [-5.85, -3.0, 29.27], [-0.18, -5.54, 28.74], [-4.1, -4.5, 28.64], [-3.11, -2.23, 28.63], [-6.11, -5.94, 28.33], [0.78, -7.59, 28.0], [-4.24, -7.67, 27.86], [-7.47, -3.87, 27.71], [-1.69, -7.95, 27.37], [-0.77, -3.3, 27.0], [-1.84, -5.52, 27.02], [-5.25, -3.25, 26.96], [0.44, -5.8, 26.41], [-2.96, -3.54, 26.35], [-4.03, -5.75, 26.38], [-6.18, -7.68, 26.01], [-6.18, -5.18, 25.67], [-3.63, -7.96, 25.52], [0.19, -8.03, 25.37], [-7.54, -3.1, 25.07], [-1.69, -6.82, 24.73], [-0.71, -4.56, 24.76], [-4.64, -3.5, 24.63], [1.05, -6.04, 24.08], [-2.94, -5.02, 24.06], [-1.96, -2.75, 24.08], [-4.91, -6.49, 23.72], [-6.88, -8.09, 23.26], [-3.03, -8.2, 23.26], [-6.23, -4.45, 23.05], [-0.5, -8.48, 22.76], [0.43, -3.83, 22.62], [-0.66, -6.05, 22.47], [-4.05, -3.81, 22.28], [-7.29, -6.27, 21.57], [-1.76, -4.09, 21.88], [-2.85, -6.33, 21.79], [-4.99, -8.27, 21.52], [-5.04, -5.76, 21.11], [-2.44, -8.63, 20.97], [1.3, -8.52, 20.71], [-6.33, -3.72, 20.53], [-0.74, -7.05, 20.16], [0.15, -4.63, 20.37], [-3.22, -4.34, 19.98]], "relaxed_positions_A": [[-1.04, -4.8, 6.85], [-3.85, -7.27, 7.45], [-2.15, -5.77, 9.52], [-4.93, -8.21, 10.18], [-3.28, -6.76, 12.31], [-1.06, -4.82, 13.01], [-4.64, -7.93, 15.39], [-2.37, -5.97, 15.53], [-5.57, -8.68, 18.33], [-3.36, -6.92, 19.04], [-0.46, -0.41, 6.85], [-3.28, -2.88, 7.45], [-1.58, -1.39, 9.52], [-4.36, -3.82, 10.18], [-2.7, -2.37, 12.31], [-0.49, -0.43, 13.01], [-3.8, -3.39, 15.08], [-1.67, -1.45, 15.73], [-4.99, -4.33, 17.88], [-2.41, -2.1, 18.62], [-6.03, -9.19, 6.85], [-0.0, -11.66, 7.45], [1.7, -10.16, 9.52], [-1.08, -12.6, 10.18], [0.57, -11.15, 12.31], [-6.06, -9.2, 13.01], [-0.59, -12.14, 15.13], [1.63, -10.23, 15.85], [-4.67, -0.39, 18.0], [0.1, -11.42, 18.23], [-5.46, -4.8, 6.85], [0.57, -7.27, 7.45], [-6.58, -5.77, 9.52], [-0.51, -8.21, 10.18], [1.15, -6.76, 12.31], [-5.49, -4.82, 13.01], [0.05, -7.73, 15.15], [-6.63, -5.72, 15.73], [-0.99, -8.67, 17.97], [-7.33, -6.4, 18.64], [-4.89, -0.41, 6.85], [-7.7, -2.88, 7.45], [-6.0, -1.39, 9.52], [0.07, -3.82, 10.18], [-7.13, -2.37, 12.31], [-4.92, -0.43, 13.01], [0.57, -3.31, 15.09], [-6.02, -1.41, 15.61], [-1.06, -4.72, 17.96], [-7.45, -2.66, 18.22], [-1.61, -9.19, 6.85], [-4.43, -11.66, 7.45], [-2.73, -10.16, 9.52], [-5.5, -12.6, 10.18], [-3.85, -11.15, 12.31], [-1.64, -9.2, 13.01], [-5.04, -12.16, 15.15], [-2.71, -10.15, 15.94], [-0.23, -0.23, 19.07], [-4.26, -11.37, 18.24], [-4.2, -11.53, 33.5], [0.38, -10.81, 33.57], [-4.19, -2.09, 33.08], [-1.59, -12.01, 32.8], [-6.14, -0.58, 32.83], [-2.39, -0.48, 32.66], [-2.79, -9.8, 32.53], [-8.65, -0.66, 31.84], [-4.97, -9.28, 31.72], [-6.29, -11.31, 32.42], [-0.56, -9.35, 31.8], [-3.92, -11.82, 31.27], [1.72, -9.66, 30.87], [0.59, -11.79, 31.04], [-4.31, -0.6, 30.73], [-1.65, -11.21, 30.42], [-1.79, -0.81, 30.23], [-6.77, -0.94, 30.18], [-2.98, -9.13, 29.76], [-5.92, -12.91, 29.35], [-4.97, -10.62, 29.46], [-0.09, -9.59, 29.36], [-3.26, -12.13, 28.83], [1.66, -11.09, 28.73], [-6.19, -8.82, 28.73], [-0.35, -12.53, 28.42], [-5.01, -1.02, 28.1], [-1.18, -1.1, 27.95], [-1.71, -10.46, 27.8], [-7.48, -1.38, 27.46], [-3.85, -9.89, 27.1], [-4.93, -12.11, 27.11], [0.51, -9.84, 27.06], [-2.64, -12.39, 26.5], [-6.05, -10.13, 26.45], [1.73, -12.34, 26.47], [-3.12, -1.11, 26.1], [-0.42, -11.77, 25.76], [-0.57, -1.39, 25.61], [-5.6, -1.47, 25.46], [-1.78, -9.71, 25.12], [-7.47, -0.25, 24.8], [-3.79, -11.16, 24.82], [1.14, -10.1, 24.7], [-2.04, -12.64, 24.14], [-5.99, -11.59, 24.09], [-5.02, -9.34, 24.1], [0.86, -13.06, 23.81], [-3.8, -1.53, 23.38], [0.03, -1.6, 23.33], [-0.47, -11.02, 23.1], [-6.26, -1.9, 22.86], [-2.69, -10.42, 22.61], [-3.75, -12.61, 22.48], [1.75, -10.38, 22.34], [-1.51, -12.94, 21.67], [-4.81, -10.72, 21.56], [-5.96, -12.9, 21.84], [-1.93, -1.66, 21.57], [0.69, -12.32, 21.18], [-8.13, -2.03, 21.06], [-4.45, -2.04, 20.74], [-0.52, -10.17, 20.63], [-6.34, -0.62, 20.23], [-2.59, -11.35, 20.24], [-6.59, -10.74, 19.94], [-1.12, -4.95, 33.5], [-5.39, -4.23, 33.57], [1.58, -8.67, 33.08], [-7.37, -5.43, 32.8], [-0.36, -7.16, 32.83], [-5.46, -7.06, 32.66], [0.28, -3.23, 32.53], [-2.88, -7.24, 31.84], [-1.89, -2.7, 31.72], [-3.22, -4.73, 32.42], [-6.34, -2.77, 31.8], [-0.85, -5.24, 31.27], [-4.05, -3.08, 30.87], [-5.19, -5.21, 31.04], [-7.38, -7.18, 30.73], [-7.43, -4.63, 30.42], [-4.86, -7.39, 30.23], [-0.99, -7.52, 30.18], [0.09, -2.55, 29.76], [-2.85, -6.33, 29.35], [-1.9, -4.04, 29.46], [-5.87, -3.01, 29.36], [-0.19, -5.55, 28.83], [-4.11, -4.51, 28.73], [-3.12, -2.24, 28.73], [-6.12, -5.95, 28.42], [0.76, -7.6, 28.1], [-4.26, -7.68, 27.95], [-7.48, -3.88, 27.8], [-1.71, -7.96, 27.46], [-0.78, -3.31, 27.1], [-1.85, -5.53, 27.11], [-5.26, -3.26, 27.06], [0.43, -5.81, 26.5], [-2.97, -3.55, 26.45], [-4.04, -5.76, 26.47], [-6.19, -7.69, 26.1], [-6.19, -5.19, 25.76], [-3.64, -7.97, 25.61], [0.18, -8.05, 25.45], [-7.55, -3.13, 25.13], [-1.69, -6.83, 24.81], [-0.72, -4.59, 24.84], [-4.65, -3.52, 24.71], [1.05, -6.05, 24.14], [-2.93, -5.02, 24.11], [-1.95, -2.77, 24.14], [-4.92, -6.49, 23.78], [-6.89, -8.1, 23.34], [-3.01, -8.19, 23.32], [-6.23, -4.45, 23.09], [-0.49, -8.49, 22.83], [0.41, -3.83, 22.66], [-0.67, -6.04, 22.51], [-4.04, -3.81, 22.36], [-7.3, -6.3, 21.6], [-1.77, -4.1, 21.85], [-2.87, -6.32, 21.84], [-4.98, -8.27, 21.63], [-5.06, -5.76, 21.14], [-2.42, -8.65, 21.01], [1.33, -8.56, 20.75], [-6.32, -3.68, 20.6], [-0.68, -7.13, 20.21], [0.21, -4.64, 20.37], [-3.31, -4.31, 20.01]], "largest_force_eV_per_A": 0.04}, "notes_on_the_results": {"warnings": ["The joined cell has rearranged, moving an atom of Sn in Sn by 1.2 Å, and another search could end elsewhere."]}, "run_times": ["structure search with the learned potential PET-MAD and D3 (192 atoms): 549 s on 16 vCPUs (AMD EPYC).", "r²SCAN+rVV10 relaxation of a slab in our DFT code, 7 runs (60 to 192 atoms): 174 to 1,282 s each on 16 vCPUs (Intel Xeon).", "r²SCAN+rVV10 single point of a slab in our DFT code, 3 runs (192 atoms): 343 to 438 s each on 60 vCPUs (AMD EPYC, Intel Xeon).", "r²SCAN+rVV10 single point of a slab in our DFT code, 4 runs (60 to 132 atoms): 183 to 388 s each on 16 vCPUs (Intel Xeon)."]}